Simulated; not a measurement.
{"formula": "Cs4P2Se6·4H2O", "space_group": "Pnnm", "property": "spin–orbit splittings at the band edges", "method": {"name": "r²SCAN with spin–orbit coupling", "program": "dft", "known_error": "In our tests on 11 semiconductors with no atom heavier than tellurium, r²SCAN's split-off energies were typically 5% under the measured ones (in Carrier and Wei, arXiv:cond-mat/0403409), while its gaps are usually too narrow, and its spin splittings have had only one test against measurement (Sakano et al., arXiv:1205.3005)."}, "notes": ["The bands, and so the gap, were made self-consistent with spin–orbit coupling, with no atom moved.", "The crystal has an inversion, which with time reversal keeps every level twofold, so no band's spins are split.", "Coordinates of k are in the reciprocal axes of the conventional cell.", "The remaining notes are on the crystal's structure and ground state.", "The gap in r²SCAN is typically 20 to 30% too narrow, by our tests."], "structure": {"cell": {"a": 10.111, "b": 12.689, "c": 7.892}, "sites": [["Cs", "2a", 0, 0, 0], ["Cs", "2b", 0, 0, 0.5], ["Cs", "4g", 0.1137, 0.3271, 0], ["H", "8h", 0.083, 0.7527, 0.3], ["H", "8h", 0.1716, 0.8206, 0.1855], ["P", "4g", 0.3871, 0.9913, 0], ["O", "8h", 0.0909, 0.8238, 0.2544], ["Se", "4g", 0.3549, 0.8198, 0], ["Se", "8h", 0.1851, 0.5675, 0.2699]], "relaxed_in": "r²SCAN", "starting_structure": "a calculated one from the Materials Project"}, "values": {"r²SCAN_gap_without_the_coupling_eV": 2.11, "r²SCAN_gap_with_the_coupling_eV": 2.1, "valence_top_at": "Γ", "conduction_bottom_at": "near k = (0.29, 0, 0)", "valence_spin_splitting_meV": 0, "valence_spin_splitting_coefficient_α_eV_Å": 0, "conduction_spin_splitting_meV": 0, "conduction_spin_splitting_coefficient_α_eV_Å": 0}, "ground_state": {"method": "r²SCAN", "program": "dft", "energy_above_hull_meV_per_atom": 0, "magnetic_order": "none"}, "notes_on_the_results": {"notes": ["Without the coupling, neither edge is a threefold level that lies clear of the other bands, so no split-off energy is given."]}, "run_times": {"this_property": ["r²SCAN+SOC single point with band energies (48 atoms, 12 k-points, with a search for the band edges over many further k-points): 51 s on 16 vCPUs (AMD EPYC)."]}}